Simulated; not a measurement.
{"formula": "GaS", "space_group": "P6_3/mmc", "property": "point defect", "of": {"defect": "F on S's site"}, "method": {"name": "DD-RSH-CAM supercell at one k-point, with the atoms held where r²SCAN+rVV10 left them after a search in PBEsol, and corrected for its size", "program": "VASP 6.6.1, with our DFT code for the band gap and the permittivities, and pydefect 0.10.1 for the correction", "known_error": "Seventeen donors' levels were 0.19 eV from measured ones on average, but the six deeper than 0.1 eV were 0.4 off and the worst 1.7."}, "notes": ["Charges from +1 to −1 were calculated, in a supercell of 56 atoms whose images lie 9.5 Å apart. There, at one mean-value k-point, away from Γ, VASP relaxed nine defect structures with PBEsol, and then, with r²SCAN+rVV10, the best at each charge that the defect held. A relaxation stops, often at its first step in the second functional, once it is predicted to gain under 4 meV more in the first or 8 meV in the second, and that gain is counted. One that runs out of steps may have up to 50 meV left. The size correction (after Kumagai and Oba) uses a static permittivity of 5.3 to 9.4 by axis.", "Only the nearest neighbours are listed, so longer bonds may be left out.", "The remaining notes are on the crystal's structure and ground state.", "The gap in r²SCAN+rVV10 is typically 20 to 30% too narrow, by our tests."], "structure": {"cell": {"a": 3.579, "c": 15.566}, "sites": [["Ga", "4f", "1/3", "2/3", 0.1717], ["S", "4f", "1/3", "2/3", 0.6029]], "relaxed_in": "r²SCAN+rVV10", "starting_structure": "a measured one from the Crystallography Open Database"}, "values": {"host_band_gap_eV": 2.69, "stable_charges": [1, 0, -1], "transition_levels": [{"charges": "+1/0", "above_valence_band_eV": 1.48, "below_conduction_band_eV": 1.21}, {"charges": "0/-1", "above_valence_band_eV": 1.73, "below_conduction_band_eV": 0.96}]}, "ground_state": {"method": "r²SCAN+rVV10", "program": "our DFT code", "energy_above_hull_meV_per_atom": 0, "magnetic_order": "none"}, "notes_on_the_results": {"notes": ["VASP then ran DD-RSH-CAM on three of the defect's structures and on the perfect cell, with the atoms held. Those are the states that were stable in r²SCAN or might become so, and the hybrid hasn't tested any other charge. The valence-band top is the perfect cell's highest level, moved by r²SCAN's step from its k-point to the true top, and the gap of 2.7 eV is DD-RSH-CAM's by our DFT code. DD-RSH-CAM's share of exact exchange falls from 100% at short range to 17% at long range, which is the inverse of the crystal's electronic permittivity, and is half way between at 0.4 Å.", "As the Fermi level rises through the gap, the defect's charge goes from +1 to 0, then −1. (+1/0) lies 1.48 eV above the valence-band top and 1.21 eV below the conduction-band bottom. (0/−1) lies 1.73 eV above the valence-band top and 0.96 eV below the conduction-band bottom.", "Counting from the valence-band top, the study from r²SCAN+rVV10's energies, in HSE06's gap of 2.3 eV, has (+1/0) at 1.21 eV; (0/−1) at 1.37 eV. That puts (+1/0) 1.12 eV and (0/−1) 0.97 eV below HSE06's conduction-band bottom.", "At a charge of +1, it has 3 Ga at 2.18 Å, where S had 3 Ga at 2.33 Å, and lies 0.6 Å off the site. At a charge of 0, with one unpaired electron and 44% of the atoms' spin on one Ga, it has 2 Ga at 1.98 to 2.01 Å, where S had 3 Ga at 2.33 Å (of which 1 Ga is now 2.79 Å away), and lies 0.7 Å off the site. At a charge of −1, it has 2 Ga at 1.88 to 2.24 Å, where S had 3 Ga at 2.33 Å (of which 1 Ga is now 2.85 Å away), and lies 0.8 Å off the site."]}, "run_times": {"this_property": ["Our DFT code, r²SCAN DFPT permittivity and Born charges with their ground state (8 atoms, 128 k-points, further k-points of its own for the field's response): 23 s on 16 vCPUs (AMD EPYC).", "Our DFT code, RPA@r²SCAN dielectric matrix at one q-point with its ground state (8 atoms, 9 k-points, 721 empty bands, 150 eV screening cutoff): 17 s on 16 vCPUs (AMD EPYC).", "Our DFT code, DD-RSH-CAM single point (8 atoms, 98 k-points): 24 s on 16 vCPUs (AMD EPYC).", "Our DFT code, DD-RSH-CAM's screened stand-in single point with band energies (8 atoms, 98 k-points, bands at 2 k-points): 44 s on 16 vCPUs (AMD EPYC).", "Our DFT code, r²SCAN single point, 2 runs (8 atoms): 5 s (98 k-points) and 7 s (363 k-points) on 4 vCPUs (AMD EPYC).", "Our DFT code, r²SCAN single point with band energies, 3 runs (8 atoms): from 6 s (98 k-points, bands at 8 k-points) to 8 s (98 k-points, bands at 53 k-points) on 4 vCPUs (AMD EPYC), summing to 21 s.", "Our DFT code, HSE06 single point with band energies (8 atoms, 98 k-points, bands at 2 k-points): 27 s on 16 vCPUs (AMD EPYC).", "Our DFT code, r²SCAN DFPT Γ-point phonons, permittivity and Born charges with their ground state (8 atoms, 128 k-points, further k-points of its own for the field's response): 23 s on 16 vCPUs (AMD EPYC).", "pydefect, finite-size charge corrections, 10 runs: 2 to 3 s each on 4 vCPUs (AMD EPYC), summing to 21 s.", "Its runs, timed or not, include those on the perfect crystal, and the semilocal search for the defect's structures."]}}